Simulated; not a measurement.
{"formula": "Ba6RhPt", "space_group": "Amm2", "property": "plasma frequency and Fermi velocity", "method": {"name": "r²SCAN+rVV10", "program": "The DFT code and BoltzTraP2 26.3.1", "known_error": "In our tests on 28 metals, its plasma frequencies missed the measured ones by 13% in the median and were mostly too high, most of all in the magnets Fe and FeSn, at 1.7 and 2.6 times the measured."}, "notes": ["BoltzTraP2 interpolated the bands from 770 irreducible k-points. The sums over the Fermi surface are at 300 K, without spin–orbit coupling. The plasma frequency is Drude's, unscreened. All electrons are taken to have one mean free path λ, which isn't calculated. Correlations that make electrons heavier are left out.", "These are the figures of the magnetic order that is given, and can change much with that order.", "The remaining notes are on the crystal's structure and ground state.", "r²SCAN+rVV10 can give a metal moments that are too large, or that the real one lacks, and can choose the wrong order."], "caution": "The crystal's structure or ground state is in some doubt; see the notes after the results.", "values": {"plasma_frequency_eV": 1.91, "rms_fermi_velocity_1e5_m_per_s": 2.77, "resistivity_times_mean_free_path_1e-16_ohm_m2": 41.3, "lowest_plasma_frequency_eV": 1.6, "highest_plasma_frequency_eV": 2.15, "resistivity_times_mean_free_path_along_best_axis_1e-16_ohm_m2": 32.5, "resistivity_times_mean_free_path_along_worst_axis_1e-16_ohm_m2": 59.5, "spin_polarisation_of_current_percent": 2}, "structure": {"cell": {"a": 10.733, "b": 4.342, "c": 14.687}, "sites": [["Ba", "2a", 0, 0, 0], ["Ba", "2b", 0.5, 0, 0.1931], ["Ba", "4c", 0.1702, 0, 0.7491], ["Ba", "4c", 0.3241, 0, 0.4505], ["Rh", "2a", 0, 0, 0.3579], ["Pt", "2b", 0.5, 0, 0.8432]], "relaxed_in": "r²SCAN+rVV10", "starting_structure": "a calculated one from the Open Quantum Materials Database"}, "ground_state": {"method": "r²SCAN+rVV10", "program": "dft", "energy_above_hull_meV_per_atom": 51, "magnetic_order": "ferromagnetic"}, "notes_on_the_results": {"notes": ["The plasma frequency is 2.15 eV along b, 1.94 along a and 1.60 along c, with a root mean square of 1.91.", "The resistivity times λ is 32.5 × 10⁻¹⁶ Ω m² along b, 40.0 along a and 59.5 along c, with a harmonic mean of 41.3.", "The mean plasma frequency is 1.37 eV for the majority spin and 1.33 eV for the minority spin, which add in squares. In these sums the two spins have 0.33 and 0.45 states per eV and atom, with root-mean-square velocities of 3.03 and 2.55 × 10⁵ m/s. With one relaxation time, the current's spin polarisation is 2%, in favour of the majority spin.", "The remaining notes are on the crystal's structure and ground state.", "Another structure of this formula, one from Alexandria in space group R-3, lies 21 meV per atom below the crystal."]}, "run_times": {"this_property": ["r²SCAN+rVV10 single point with band energies, 7 runs (8 atoms, 288 k-points, spin-polarised): from 67 s (bands at 120 k-points) to 2.1 min (bands at 320 k-points) on 16 vCPUs (AMD EPYC), summing to 11 min.", "BoltzTraP2, band interpolation and Boltzmann transport, 4 runs (8 atoms, 13 bands): from 3 s (66 irreducible k-points) to 5 s (770 irreducible k-points) on 4 vCPUs (Intel Xeon), summing to 14 s.", "Together these used 2.9 vCPU-hours."]}}